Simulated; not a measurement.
{"formula": "CoPd2Au", "space_group": "P4/mmm", "property": "a calculation that gave no result", "of": {"calculation": "small strains"}, "method": {"name": "small strains, for the crystal as relaxed in r²SCAN", "program": "The DFT code for the ground state"}, "notes": ["The remaining notes are on the crystal's structure and ground state.", "r²SCAN puts the magnetic metals Cr, Fe and Co too low in energy beside many of their compounds, so one that has been made can seem unstable, most of all where that element is among its competing phases.", "r²SCAN can give a metal moments that are too large, or that the real one lacks, and can choose the wrong order."], "caution": "The crystal's structure or ground state is in some doubt; see the notes after the results.", "structure": {"cell": {"a": 2.758, "c": 7.742}, "sites": [["Co", "1a", 0, 0, 0], ["Pd", "2h", 0.5, 0.5, 0.2245], ["Au", "1b", 0, 0, 0.5]], "relaxed_in": "r²SCAN", "starting_structure": "a calculated one from the Alexandria database"}, "ground_state": {"method": "r²SCAN", "program": "dft", "energy_above_hull_meV_per_atom": 33, "magnetic_order": "ferromagnetic", "kind_of_order_is_decided_in_this_method": false}, "notes_on_the_results": {"notes": ["A strained cell's electrons did not reach self-consistency.", "The remaining notes are on the crystal's structure and ground state.", "The magnetic order is undecided, since the lowest states are too close to rank with confidence."]}, "run_times": {"this_calculation": ["r²SCAN relaxation in a fixed cell for the elastic constants, 5 runs (4 atoms, 7,290 k-points, spin-polarised): from 79 s (1 step) to 35 min (5 steps) on 16 vCPUs (Intel Xeon), summing to 87 min.", "r²SCAN relaxation in a fixed cell for the elastic constants, 3 runs (4 atoms, 7,290 k-points, spin-polarised): from 35 s (1 step) to 3.1 min (4 steps) on 16 vCPUs, summing to 4.8 min.", "r²SCAN relaxation in a fixed cell for the elastic constants, with its SCF unconverged, 4 runs (4 atoms, 7,290 k-points, spin-polarised): 7.8 to 22 min each on 16 vCPUs (Intel Xeon), summing to 57 min.", "Together these used 39 vCPU-hours."]}}